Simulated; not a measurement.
{"formula": "Mg2ZnWN4", "space_group": "I-42m", "property": "piezoelectric response", "method": {"name": "r²SCAN, from the Berry phases and stresses of strained cells, the Born charges and the vibrations at Γ, at 0 K", "program": "dft", "known_error": "In our tests of r²SCAN on three crystals like wurtzite, d₃₃ was 2 to 20% from the measured one, and a soft crystal's coefficients, or those whose electrons' and atoms' parts largely cancel, can be much further off."}, "notes": ["The coefficients are the independent ones of one domain, in Voigt's notation, with x along a and y in the plane of a and b. e is for a held strain, and d for a free crystal. Both change sign in the inverted crystal.", "The values leave out spin–orbit coupling.", "The remaining notes are on the crystal's structure and ground state.", "The gap in r²SCAN is typically 20 to 30% too narrow, by our tests."], "structure": {"cell": {"a": 4.647, "c": 9.357}, "sites": [["Mg", "4d", 0, 0.5, 0.25], ["Zn", "2a", 0, 0, 0], ["W", "2b", 0, 0, 0.5], ["N", "8i", 0.2319, 0.2319, 0.3842]], "relaxed_in": "r²SCAN", "starting_structure": "a calculated one from the Alexandria database"}, "values": {"largest_longitudinal_e_C_per_m2": 0.43, "largest_longitudinal_d_pC_per_N": 2.5, "largest_shear_d_pC_per_N": 4.7, "size_of_hydrostatic_d_pC_per_N": 0.0, "largest_longitudinal_g_mV_m_per_N": 27.0, "largest_thickness_coupling_k2_percent": 0.8, "largest_shear_thickness_coupling_k2_percent": 1.9, "largest_clamped_film_e31f_C_per_m2": 0.4, "largest_harvesting_figure_GPa": 1.6, "e_C_per_m2": {"e14": -0.4, "e36": -0.32}, "d_pC_per_N": {"d14": -4.7, "d36": -3.5}, "elastic_constants_GPa": {"C11": 196, "C12": 112, "C13": 113, "C33": 207, "C44": 86.0, "C66": 91.1}}, "ground_state": {"method": "r²SCAN", "program": "dft", "energy_above_hull_meV_per_atom": 32, "magnetic_order": "none"}, "notes_on_the_results": {"notes": ["The longitudinal e is largest in size along (x, y, z) = (0.58, 0.58, 0.58), at −0.43 C/m². Of that, +1.06 comes from the electrons with the atoms held, and −1.49 from the atoms' shifts.", "A plate's most nearly longitudinal thickness vibration has a coupling k² of up to 0.8%, with the plate's normal along (x, y, z) = (0.57, 0.57, 0.60). Along it, the static permittivity with the cell held is 10.2, and the stiffness against stretching is 259 GPa. A shear thickness vibration's k² is up to 1.9%, with the normal along the lattice's [110]. Its motion is along (x, y, z) = (0.00, 0.00, 1.00), with an e of 0.40 C/m² in size and a stiffness at zero field of 86.0 GPa. The static permittivity along that normal is 11.2.", "In a film that its substrate holds in the plane, the transverse coefficient e₃₁,f, which is the charge on its faces for a stretch in the plane, is up to 0.40 C/m² in size, with the film's normal along a. With that normal, e₃₁,f is −0.40 C/m² for a stretch along (x, y, z) = (0.00, 0.71, 0.71), against +0.40 for one across that. Of the −0.40, +0.98 comes from the electrons with the atoms held, and −1.38 from the atoms' shifts, to which the vibration at 715 cm⁻¹ (91% N, by kinetic energy) gives −0.82. The harvesting figure e₃₁,f²/ε is up to 1.6 GPa, with the normal along a, where the film's relative permittivity is 11.2.", "In size, the largest longitudinal d is 2.5 pC/N, along (x, y, z) = (0.58, 0.58, 0.58). The largest voltage coefficient g of a plate with electrodes on its faces, which is d over the free crystal's permittivity, both along its normal, is 27.0 mV m/N, along (x, y, z) = (0.56, 0.56, 0.62). The largest shear coefficient of any cut is 4.7 pC/N in size, with the field along a, and the shear in the plane normal to the field. The crystal isn't polar, so an equal pressure on all sides gives no polarisation."]}, "run_times": {"this_property": ["r²SCAN DFPT Γ-point phonons, permittivity and Born charges with their ground state (8 atoms, 128 k-points, further k-points of its own for the field's response): 10 s on 16 vCPUs (AMD EPYC).", "r²SCAN single point with Berry-phase polarisation, 5 runs (8 atoms, 6×6×6 k-mesh): 13 to 37 s each on 4 vCPUs (Intel Xeon), summing to 1.8 min.", "Together these used 9.7 vCPU-minutes."]}}